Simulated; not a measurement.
{"formula": "Na2H2P2O7·6H2O", "space_group": "C2/c", "property": "relaxed structure and formation energy", "method": {"name": "r²SCAN+rVV10", "program": "dft", "known_error": "On layered crystals in our tests, it missed measured formation enthalpies by 0.08 eV per atom and volumes by 1.9% on average. Its competing phases and elements may have used any of our builds. Put on one zero, their energies agreed within 0.13 meV per atom in nine of ten, but about one magnetic run in fifty ended in another state."}, "notes": ["A learned potential took the relaxation's first steps, and DFT finished it. No distortion of lower symmetry was looked for, except any that an order of spins or orbitals brings, so the crystal may be unstable against one.", "The hull is built from a list of measured and predicted phases of these elements, in the same method. Most of those were relaxed by a learned potential and then loosely by DFT, which in a few left the potential's cell as it was.", "The formation energy leaves out zero-point energy, which matters with so much hydrogen.", "A label such as H1 counts that element's sites, in the structure's order.", "The formation energy is relative to bcc Na, H₂ molecules, black P (measured enthalpies usually start from red P or else from white P, which lies higher) and O₂ molecules.", "Our list of phases has no other structure of this formula, so none was compared.", "The gap in r²SCAN+rVV10 is typically 20 to 30% too narrow, by our tests."], "structure": {"cell": {"a": 13.879, "b": 6.814, "c": 13.159, "beta": 117.34}, "sites": [["Na", "8f", 0.237, 0.1194, 0.2307], ["H", "8f", -0.0029, 0.0127, 0.8861], ["H", "8f", 0.0304, 0.3134, 0.6564], ["H", "8f", 0.0564, 0.1688, 0.98], ["H", "8f", 0.16, 0.1196, 0.8776], ["H", "8f", 0.1782, 0.2315, 0.5553], ["H", "8f", 0.2126, 0.3771, 0.4025], ["H", "8f", 0.217, 0.4281, 0.0674], ["P", "8f", -0.003, 0.3685, 0.3606], ["O", "4e", 0, 0.2742, 0.25], ["O", "8f", 0.0379, 0.1362, 0.8997], ["O", "8f", 0.0622, 0.215, 0.1077], ["O", "8f", 0.074, 0.4414, 0.6848], ["O", "8f", 0.1106, 0.4175, 0.4477], ["O", "8f", 0.2223, 0.1166, 0.862], ["O", "8f", 0.229, 0.1493, 0.618]], "relaxed_in": "r²SCAN+rVV10", "before_relaxation": {"source": "a calculated one from the Materials Project", "space_group": "C2/c", "cell": {"a": 14.15, "b": 7.017, "c": 13.529, "beta": 117.7}, "sites": [["Na", "8f", 0.2365, 0.1187, 0.2307], ["H", "8f", 0.0003, 0.0307, 0.8861], ["H", "8f", 0.026, 0.3311, 0.6521], ["H", "8f", 0.0576, 0.1795, 0.9811], ["H", "8f", 0.1608, 0.1249, 0.8754], ["H", "8f", 0.1772, 0.2291, 0.5584], ["H", "8f", 0.2134, 0.3731, 0.3982], ["H", "8f", 0.2176, 0.4279, 0.0681], ["P", "8f", 0.0001, 0.3557, 0.3604], ["O", "4e", 0, 0.2645, 0.25], ["O", "8f", 0.0397, 0.1534, 0.9013], ["O", "8f", 0.0587, 0.2058, 0.1084], ["O", "8f", 0.0695, 0.456, 0.6828], ["O", "8f", 0.1138, 0.4016, 0.4458], ["O", "8f", 0.2231, 0.1167, 0.8612], ["O", "8f", 0.2289, 0.1524, 0.6221]]}}, "values": {"formation_energy_eV_per_atom": -1.524, "energy_above_hull_meV_per_atom": 3, "cohesive_energy_eV_per_atom": 4.08, "band_gap_eV": 6.02, "gap_is_direct": true, "least_direct_gap_eV": 6.02, "density_g_per_cm3": 1.98, "volume_Å3_per_atom": 8.91, "magnetic_order": "none", "dimensions_of_bonding": 2, "is_polar": false, "nearest_neighbours_Å": {"H–O": 0.97, "P–O": 1.5, "Na–O": 2.31}, "neighbours": {"Na": "6 O at 2.31 to 2.44 Å [NaO₆ octahedron, angles 81 to 106°]", "H1, H4, H5, H6 and H7": "1 O at 0.97 to 0.98 Å, facing 1 O at 1.78 to 1.91 Å (O–H···O 165 to 177°)", "H2 and H3": "1 O at 0.99 to 1.03 Å, facing 1 O at 1.50 to 1.67 Å (O–H···O 169 to 173°)", "P": "4 O (2 at 1.50, 1 at 1.57 and 1 at 1.61 Å)", "O1": "2 P at 1.61 Å (133° apart)", "O2": "2 H at 0.98 and 0.99 Å (103° apart)", "O3": "1 P at 1.50 Å and 1 Na at 2.31 Å", "O4": "1 H at 1.03 Å, 1 P at 1.57 Å and 1 Na at 2.37 Å", "O5": "1 P at 1.50 Å", "O6 and O7": "2 H at 0.97 to 0.98 Å (104 to 106° apart) and 2 Na at 2.33 to 2.44 Å (Na–O–Na 91 to 93°)"}, "shortest_distances_of_other_pairs_Å": {"Na–Na": 3.44}, "lowest_mixture_of_other_formulas": [{"formula": "NaH2PO4·2H2O", "space_group": "P2_12_12_1", "share_of_atoms": 0.903, "formation_energy_eV_per_atom": -1.575, "structure_is_from": "the Materials Project"}, {"formula": "H2O", "space_group": "R-3", "share_of_atoms": 0.097, "formation_energy_eV_per_atom": -1.067, "structure_is_from": "the Materials Project"}], "energy_above_that_mixture_meV_per_atom": 3}, "measured": ["Measured: density 1.85 g/cm³.", "Measured on Na2H2P2O7(H2O)6 (phase not stated): formation enthalpy -1085.5 kcal/mol (298 K).", "Measured on Na2H2P2O7(H2O)6 (phase not stated): formation enthalpy -1085.5 kcal/mol, or -1.5184 eV/atom (298 K)."], "notes_on_the_results": {"notes": ["Through its 6 O, Na shares edges with 2 Na, and corners with 2 P. Through its 4 O, P shares corners with 2 Na and 1 P (P–O–P 133°).", "The strongest bonds, judged by their lengths, form layers and separate H₂O groups, and the shortest contact between those is H–O at 1.50 Å. Between atoms other than H it is O–O at 2.53 Å.", "The relaxed crystal is itself among the listed phases, one from the Materials Project, and the Materials Project or the COD lists a sample in its space group.", "No moments survive from a start with parallel spins.", "The band gap is direct, at Γ."]}, "run_times": {"relaxation_and_ground_state": ["The learned potential PET-MAD, first guess at the structure, which DFT may not use (62 atoms): 19 s on 4 vCPUs (AMD EPYC).", "r²SCAN+rVV10 single point (62 atoms, 25 k-points, spin-polarised): 12 s on 16 vCPUs (AMD EPYC).", "r²SCAN+rVV10 relaxation, 2 runs (62 atoms): 21 s (81 k-points, 2 steps) and 23 s (25 k-points, 10 steps) on 16 vCPUs (AMD EPYC).", "r²SCAN+rVV10 single point with band energies, 2 runs (62 atoms, 25 k-points): 10 s (bands at 5 k-points) and 22 s (bands at 54 k-points) on 16 vCPUs (AMD EPYC).", "Together these used 25 vCPU-minutes."]}}